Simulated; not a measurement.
{"formula": "NbSeS", "space_group": "P6_3mc", "property": "magnetic ground state among collinear orders", "method": {"name": "r²SCAN+rVV10", "program": "dft", "known_error": "On insulators without a U in our tests, it told rightly whether a magnet has a net moment or is an antiferromagnet in 124 of 135, missed measured ordered moments by 0.4 μB on average, and gave an order to 9 of 22 that really have none. Its competing phases and elements may have used any of our builds. Put on one zero, their energies agreed within 0.13 meV per atom in nine of ten, but about one magnetic run in fifty ended in another state."}, "notes": ["The moments are spins alone, and a site's is that within a sphere whose radius is about 0.4 of its atom's shortest bond."], "caution": "Some of these results are doubtful; see the notes after them.", "structure": {"cell": {"a": 3.404, "c": 12.483}, "sites": [["Nb", "2a", 0, 0, 0], ["Se", "2b", "1/3", "2/3", 0.1375], ["S", "2b", "1/3", "2/3", 0.8793]], "relaxed_in": "r²SCAN+rVV10", "starting_structure": "a calculated one from the Open Quantum Materials Database"}, "values": {"magnetic_order": "antiferromagnetic", "kind_of_order_is_decided_in_this_method": true, "net_moment_μB_per_formula_unit": 0.0, "site_moments_μB": {"Nb": [0.44, -0.44, 0.12, -0.12]}, "list_of_orders": [{"order": "the ground state's order (spins opposed in all of the Nb–Nb pairs at 5.90 Å)", "energy_meV_per_magnetic_atom": -0.6}, {"order": "parallel spins (0.5 μB on Nb)", "energy_meV_per_magnetic_atom": 0}, {"order": "spins opposed in none of the Nb–Nb pairs at 5.90 Å and half at 6.24 Å (0.5 μB on Nb)", "energy_meV_per_magnetic_atom": 2.7}, {"order": "spins opposed in none of the Nb–Nb pairs at 5.90 Å and all at 6.24 Å (0.5 μB on Nb)", "energy_meV_per_magnetic_atom": 5.6}]}, "ground_state": {"method": "r²SCAN+rVV10", "program": "dft", "energy_above_hull_meV_per_atom": 10}, "notes_on_the_results": {"notes": ["By their coarse meshes of k-points, the list's energies can be several meV off.", "Spins are parallel out to 3.40 Å, and opposed in all of the Nb–Nb pairs at 5.90 Å and in 2/3 at 6.81 Å. The spins form (100) layers 2.9 Å apart, two up and two down.", "This is the lowest state found from ten collinear starts. The list's distances and energies, per magnetic atom, are from rougher runs with fewer k-points, on the structure relaxed from parallel spins. With the two compared states relaxed and with the full k-points, this state lies 3.0 meV per magnetic atom below parallel spins. The list leaves out the state without moments, which lies at +95. The atoms that count as magnetic here are half of the Nb.", "In its magnetic order, a distortion shifts atoms by up to 0.02 Å, which is averaged out in the structure that is given.", "Calculated moments can open a gap as narrow as this crystal's in one that is really a metal, as r²SCAN's do in TaSe₂, though a real gap may also be wider."]}}